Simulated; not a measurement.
{"formula": "Ta3Sb", "space_group": "Pm-3n", "property": "phonon spectrum", "method": {"name": "harmonic phonons by finite displacements in r²SCAN", "program": "The DFT code for the forces and phonopy 4.13 for the interpolation, with our own scripts for the force constants and sums", "known_error": "In our tests on crystals that r²SCAN makes metals without moments, the entropy at 298 K was typically 2% from the measured one and at worst 13% too low (13 crystals), the highest optical frequency at Γ, without any longitudinal shift, typically 4% and at worst 14% (14), and the zone's boundary wasn't tested."}, "notes": ["The force constants are from frozen waves at 4 distinct wavevectors, on a superlattice that is at least 10 Å across.", "The electrons are smeared by 0.15 eV, which weakens any anomaly that comes from the Fermi surface.", "The sums over the modes are given whether or not the crystal survives to each temperature, and leave out anharmonicity, thermal expansion and the electrons' part.", "The k-points can move a metal's low modes far: in our tests a denser mesh raised one by half in one metal, and made a large imaginary one real in another.", "An instability that the Fermi surface causes between the calculated wavevectors could be missed, as could a weak one to a uniform strain.", "The Debye temperature is that of a Debye spectrum with the same mean frequency, and can lie far from the usual one, which rests on the sound waves.", "The dispersion's lines are in the reciprocal axes of the conventional cell, and run from Γ up to the wave that doubles the primitive cell. A point with * is interpolated, which is least sure for the lowest branches, and can make a real mode imaginary.", "The values leave out spin–orbit coupling."], "values": {"has_imaginary_modes": false, "highest_frequency_cm-1": 227, "optical_frequencies_at_gamma_cm-1": [89, 89, 89, 111, 111, 111, 115, 115, 115, 119, 119, 119, 175, 175, 175, 193, 193, 193, 211, 217, 217], "frequencies_at_zone_boundary_cm-1": {"X": [61, 61, 66, 66, 108, 108, 114, 114, 122, 122, 123, 123, 138, 138, 165, 165, 180, 180, 189, 189, 190, 190, 221, 221], "M": [69, 69, 100, 113, 114, 116, 116, 126, 127, 128, 128, 133, 133, 143, 156, 174, 180, 180, 180, 192, 192, 194, 194, 227], "R": [115, 115, 115, 115, 120, 120, 120, 120, 120, 120, 128, 128, 160, 160, 160, 160, 160, 160, 196, 196, 196, 196, 196, 196]}, "dispersion_cm-1": {"(ζ, 0, 0)": {"ζ = 0": [0, 0, 0, 89, 89, 89, 111, 111, 111, 115, 115, 115, 119, 119, 119, 175, 175, 175, 193, 193, 193, 211, 217, 217], "ζ = 1/8*": [19, 19, 42, 85, 85, 95, 112, 113, 113, 115, 115, 120, 121, 121, 121, 174, 177, 177, 190, 193, 193, 211, 217, 218], "ζ = 1/4*": [36, 36, 79, 79, 79, 107, 111, 111, 116, 116, 116, 122, 128, 128, 137, 171, 181, 181, 182, 192, 192, 207, 217, 219], "ζ = 3/8*": [51, 51, 73, 73, 108, 109, 109, 114, 114, 119, 120, 123, 136, 136, 157, 168, 173, 186, 186, 191, 191, 196, 219, 220], "ζ = 1/2": [61, 61, 66, 66, 108, 108, 114, 114, 122, 122, 123, 123, 138, 138, 165, 165, 180, 180, 189, 189, 190, 190, 221, 221]}, "(ζ, ζ, 0)": {"ζ = 0": [0, 0, 0, 89, 89, 89, 111, 111, 111, 115, 115, 115, 119, 119, 119, 175, 175, 175, 193, 193, 193, 211, 217, 217], "ζ = 1/8*": [26, 34, 53, 83, 89, 93, 111, 115, 117, 118, 118, 120, 122, 122, 123, 175, 177, 179, 189, 190, 193, 212, 216, 218], "ζ = 1/4*": [49, 67, 75, 93, 99, 105, 106, 115, 122, 123, 126, 128, 131, 134, 135, 174, 177, 183, 185, 186, 193, 209, 211, 221], "ζ = 3/8*": [64, 70, 95, 101, 111, 113, 114, 117, 125, 129, 130, 132, 134, 145, 153, 172, 174, 177, 181, 191, 193, 200, 202, 225], "ζ = 1/2": [69, 69, 100, 113, 114, 116, 116, 126, 127, 128, 128, 133, 133, 143, 156, 174, 180, 180, 180, 192, 192, 194, 194, 227]}, "(ζ, ζ, ζ)": {"ζ = 0": [0, 0, 0, 89, 89, 89, 111, 111, 111, 115, 115, 115, 119, 119, 119, 175, 175, 175, 193, 193, 193, 211, 217, 217], "ζ = 1/8*": [39, 39, 62, 86, 90, 90, 116, 116, 116, 121, 121, 121, 122, 122, 123, 176, 176, 179, 189, 190, 190, 212, 217, 217], "ζ = 1/4*": [74, 74, 94, 97, 97, 97, 125, 125, 126, 126, 126, 132, 133, 133, 133, 176, 176, 182, 183, 186, 186, 212, 213, 213], "ζ = 3/8*": [101, 101, 106, 106, 108, 109, 124, 124, 128, 128, 132, 133, 145, 145, 151, 170, 170, 171, 186, 188, 188, 205, 206, 206], "ζ = 1/2": [115, 115, 115, 115, 120, 120, 120, 120, 120, 120, 128, 128, 160, 160, 160, 160, 160, 160, 196, 196, 196, 196, 196, 196]}}, "density_of_states": {"bin_width_cm-1": 20, "percent_of_modes": [0, 0, 2, 6, 7, 17, 25, 4, 12, 16, 8, 2]}, "mean_frequency_cm-1": 142, "mean_frequency_by_element_cm-1": {"Ta": 136, "Sb": 161}, "debye_temperature_of_the_mean_frequency_K": 273, "widest_gap_cm-1": 0, "zero_point_energy_meV_per_atom": 26.4, "vibrational_free_energy_meV_per_atom": {"50 K": 26, "100 K": 22, "200 K": 1, "298 K": -32, "600 K": -175, "1000 K": -424}, "vibrational_entropy_J_per_K_mol_atoms": {"50 K": 3.5, "100 K": 12.6, "200 K": 26.9, "298 K": 36.3, "600 K": 53.3, "1000 K": 66.0}, "isochoric_heat_capacity_J_per_K_mol_atoms": {"50 K": 8.3, "100 K": 17.7, "200 K": 22.7, "298 K": 23.9, "600 K": 24.7, "1000 K": 24.8}, "isochoric_specific_heat_at_298_K_J_per_g_K": 0.144, "mean_on_site_force_constant_N_per_m": {"Ta": 217, "Sb": 198}, "rms_displacement_along_one_axis_at_298_K_Å": {"Ta": 0.057, "Sb": 0.061}, "rms_displacement_along_one_axis_at_0_K_Å": {"Ta": 0.028, "Sb": 0.031}}, "structure": {"cell": {"a": 5.27}, "sites": [["Ta", "6c", 0.25, 0, 0.5], ["Sb", "2a", 0, 0, 0]], "relaxed_in": "r²SCAN", "starting_structure": "a measured one from the Crystallography Open Database"}, "ground_state": {"method": "r²SCAN", "program": "dft", "energy_above_hull_meV_per_atom": 0, "magnetic_order": "none"}, "notes_on_the_results": {"notes": ["The zone's boundary is listed only where a wave doubles the cell. The softest mode there has 72% of its kinetic energy on Ta and 28% on Sb, and moves the atoms mostly across the wavevector.", "The spectrum has no gap wider than 6 cm⁻¹."]}, "run_times": {"this_property": ["r²SCAN single point (8 atoms, 864 k-points): 12 s on 4 vCPUs (AMD EPYC).", "r²SCAN single point, 8 runs: from 32 s (8 atoms, 864 k-points) to 70 s (16 atoms, 432 k-points) on 16 vCPUs (AMD EPYC), summing to 7.4 min.", "phonopy, phonon spectrum and thermal properties from given force constants (8 atoms): 1 s on 4 vCPUs (Intel Xeon).", "phonopy, phonon density of states from given force constants (8 atoms): 1 s on 4 vCPUs (Intel Xeon).", "phonopy, phonon dispersion from given force constants (8 atoms): 1 s on 4 vCPUs (Intel Xeon).", "Together these used 2.0 vCPU-hours."]}}